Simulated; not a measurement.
{"formula": "NiCo3F8", "space_group": "P1", "property": "electric field gradients and quadrupole couplings", "method": {"name": "r²SCAN+U (U = 2.4 eV on Ni and 2.3 eV on Co)", "program": "our DFT code", "known_error": "In our tests on 74 crystals, none a known magnet or with a U, 83 quadrupole couplings lay typically 10% from the measured ones, but small ones can be far off, and in four salts with nearly degenerate d orbitals Fe's Mössbauer splittings were mostly 1.6 to 3 times too large."}, "notes": ["The gradients are for atoms at rest. Vzz is the tensor's principal value of largest size. A coupling is the size of eQVzz/h, for the isotope's tabulated quadrupole moment Q (Stone, IAEA, INDC(NDS)-0833, 2021). A site's number counts its element's sites in the structure's order.", "The gradient at Ni is less sure than the known error says. In our repeats of gradients over 0.3 × 10²¹ V/m² that passed our other checks, our DFT code's and VASP's sizes differed by over a quarter at 17 of 48 sites of Ni and 12 of 44 of Ir, against 4% of all others.", "The gradients are those of the magnetic state, whose order, uneven filling of the orbitals or slight distortion can give a site a gradient or an asymmetry that the structure's symmetry forbids. Where it makes a site's atoms differ, the largest is given. An NQR line leaves out the hyperfine field of that order, which would split it.", "The remaining notes are on the crystal's structure and ground state.", "In our tests on five chlorides and bromides, the gap in r²SCAN with a U was up to 1.5 eV too narrow. We have tested no fluoride, whose gap may be several eV too narrow.", "r²SCAN+U can choose the wrong magnetic order, or give one to a crystal that really has none.", "With a U, an order of the d orbitals can distort a crystal far more than it really does."], "caution": "Some of these results are doubtful; see the notes after them.", "structure": {"cell": {"a": 4.025, "b": 6.686, "c": 6.687, "alpha": 72.41, "beta": 89.86, "gamma": 72.83}, "sites": [["Ni", "1a", 0, 0, 0], ["Co", "1a", 0.5892, 0.8041, 0.3954], ["Co", "1a", 0.6883, 0.6162, 0.9946], ["Co", "1a", 0.8983, 0.1908, 0.4], ["F", "1a", 0.0602, 0.8771, 0.3334], ["F", "1a", 0.1554, 0.6859, 0.9923], ["F", "1a", 0.4315, 0.1265, 0.4021], ["F", "1a", 0.5308, 0.9387, 0.0479], ["F", "1a", 0.6702, 0.6783, 0.6936], ["F", "1a", 0.7383, 0.5279, 0.3181], ["F", "1a", 0.8569, 0.2787, 0.0727], ["F", "1a", 0.9381, 0.1282, 0.7022]], "relaxed_in": "r²SCAN+U (U = 2.4 eV on Ni and 2.3 eV on Co)", "starting_structure": "a calculated one from the Alexandria database"}, "values": {"sites": {"Ni": {"Vzz_1e21_V_per_m2": 3.76, "asymmetry": 0.37, "isotope": "61Ni", "quadrupole_coupling_size_MHz": 14.7, "highest_NQR_line_MHz": 7.53}, "Co1": {"Vzz_1e21_V_per_m2": 8.53, "asymmetry": 0.36, "Vzz_axis": "at 64° to its shortest bond (to F)", "isotope": "59Co", "quadrupole_coupling_size_MHz": 86.6, "highest_NQR_line_MHz": 18.3}, "Co2": {"Vzz_1e21_V_per_m2": 8.36, "asymmetry": 0.2, "Vzz_axis": "at 66° to its shortest bond (to F)", "isotope": "59Co", "quadrupole_coupling_size_MHz": 84.9, "highest_NQR_line_MHz": 18.1}, "Co3": {"Vzz_1e21_V_per_m2": 8.14, "asymmetry": 0.31, "Vzz_axis": "at 64° to its shortest bond (to F)", "isotope": "59Co", "quadrupole_coupling_size_MHz": 82.7, "highest_NQR_line_MHz": 17.5}, "F1": {"Vzz_1e21_V_per_m2": 3.88, "asymmetry": 0.76}, "F2": {"Vzz_1e21_V_per_m2": -8.63, "asymmetry": 0.36}, "F3": {"Vzz_1e21_V_per_m2": -8.34, "asymmetry": 0.59}, "F4": {"Vzz_1e21_V_per_m2": 5.21, "asymmetry": 0.23}, "F5": {"Vzz_1e21_V_per_m2": 12.3, "asymmetry": 0.02}, "F6": {"Vzz_1e21_V_per_m2": -7.61, "asymmetry": 0.75}, "F7": {"Vzz_1e21_V_per_m2": -7.88, "asymmetry": 0.87}, "F8": {"Vzz_1e21_V_per_m2": 13.7, "asymmetry": 0.11}}}, "ground_state": {"method": "r²SCAN+U", "program": "our DFT code", "energy_above_hull_meV_per_atom": 109, "magnetic_order": "antiferromagnetic"}, "notes_on_the_results": {"notes": ["By Löwdin's projections, Co1's d orbitals hold 7.19 electrons, and dxy + dx²−y² − (dxz + dyz)/2 − dz² is +0.25, with z along the axis of Vzz; Co2's d orbitals hold 7.18 electrons, and dxy + dx²−y² − (dxz + dyz)/2 − dz² is +0.29, with z along the axis of Vzz; Co3's d orbitals hold 7.18 electrons, and dxy + dx²−y² − (dxz + dyz)/2 − dz² is +0.28, with z along the axis of Vzz. These counts move charge from anions to cations, so they compare only between sites with like neighbours, and to about 0.03 electron. A positive imbalance makes Vzz more positive, but uneven p orbitals, which aren't counted, often outweigh it.", "Where the asymmetry is near 1, Vzz's sign and axis say little.", "The remaining notes are on the crystal's structure and ground state.", "The crystal's structure is within 0.1 Å of space group Cm.", "The crystal's relaxation began in space group Cm with 12 atoms in the primitive cell, and didn't keep that symmetry.", "The electrons with a U may settle in several states, and this is the lowest that a search found in this cell."]}, "run_times": {"this_property": ["Our DFT code, r²SCAN+U single point with electric field gradients (24 atoms, 144 k-points, spin-polarised): 73 s on 16 vCPUs (AMD EPYC).", "Our DFT code, r²SCAN+U single point (24 atoms, 144 k-points, spin-polarised): 2.2 min on 16 vCPUs (AMD EPYC).", "Together these used 55 vCPU-minutes."]}}